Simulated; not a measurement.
{"formula": "Ca3MgPd3", "space_group": "Cmcm", "property": "electric field gradients and quadrupole couplings", "method": {"name": "r²SCAN", "program": "our DFT code", "known_error": "In our tests on 74 crystals, 83 quadrupole couplings of various elements lay typically 10% from the measured ones, and within 25% four times in five, though small ones can be far off."}, "notes": ["The gradients are for atoms at rest. Vzz is the tensor's principal value of largest size. A coupling is the size of eQVzz/h, for the isotope's tabulated quadrupole moment Q (Stone, IAEA, INDC(NDS)-0833, 2021). A site's number counts its element's sites in the structure's order."], "caution": "Some of these results are doubtful; see the notes after them.", "structure": {"cell": {"a": 4.279, "b": 10.675, "c": 14.08}, "sites": [["Ca", "4c", 0, 0.016, 0.25], ["Ca", "8f", 0, 0.294, 0.1071], ["Mg", "4a", 0, 0, 0], ["Pd", "4c", 0, 0.7231, 0.25], ["Pd", "8f", 0, 0.417, 0.5888]], "relaxed_in": "r²SCAN", "starting_structure": "a calculated one from the Alexandria database"}, "values": {"sites": {"Ca1": {"Vzz_1e21_V_per_m2": -0.53, "asymmetry": 0.15, "isotope": "43Ca", "quadrupole_coupling_size_MHz": 0.519, "highest_NQR_line_MHz": 0.111}, "Ca2": {"Vzz_1e21_V_per_m2": 2.11, "asymmetry": 0.47, "isotope": "43Ca", "quadrupole_coupling_size_MHz": 2.08, "highest_NQR_line_MHz": 0.435}, "Mg": {"Vzz_1e21_V_per_m2": 2.56, "asymmetry": 0.68, "Vzz_axis": "at 90° to its shortest bond (to Pd)", "isotope": "25Mg", "quadrupole_coupling_size_MHz": 12.3, "highest_NQR_line_MHz": 3.43}, "Pd1": {"Vzz_1e21_V_per_m2": 9.0, "asymmetry": 0.92, "isotope": "105Pd", "quadrupole_coupling_size_MHz": 144, "highest_NQR_line_MHz": 38.5}, "Pd2": {"Vzz_1e21_V_per_m2": -9.73, "asymmetry": 0.29, "isotope": "105Pd", "quadrupole_coupling_size_MHz": 155, "highest_NQR_line_MHz": 45.8}}}, "ground_state": {"method": "r²SCAN", "program": "our DFT code", "energy_above_hull_meV_per_atom": 0, "magnetic_order": "none"}, "notes_on_the_results": {"notes": ["The gradient at Pd1 and Pd2 is what is left of large parts that cancel. In our repeats of gradients over 0.3 × 10²¹ V/m² that passed our other checks, our DFT code's and VASP's sizes differed by over a quarter at 3 of 36 sites of Pd and 12 of 55 of Pt.", "At Ca1, Ca2, Pd1 and Pd2, a coarser mesh of k-points may change the gradient by up to a quarter, or by 0.04 × 10²¹ V/m² where it is small.", "Where the asymmetry is near 1, Vzz's sign and axis say little."]}, "run_times": {"this_property": ["Our DFT code, r²SCAN single point with electric field gradients, 2 runs (14 atoms): 10 s (288 k-points) and 24 s (648 k-points) on 16 vCPUs (AMD EPYC)."]}}